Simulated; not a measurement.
{"formula": "NiCu3Au2", "space_group": "Cmmm", "property": "Mössbauer parameters", "of": {"nucleus": "197Au"}, "method": {"name": "r²SCAN", "program": "dft", "known_error": "Those of linear gold(I) were 11 to 38% too small, and those of square-planar gold(III) up to 1.9 mm/s off, most of all where the measured one is near zero."}, "notes": ["Spin–orbit coupling is left out, which can move the gradients at and beside Au. In our tests it moved some heavy elements' by next to nothing, and Bi's in Bi₂Se₃ by over half.", "The line was fitted to shifts from −1.47 to +2.45 mm/s, so one outside that range may be further off."], "caution": "Some of these results are doubtful; see the notes after them.", "structure": {"cell": {"a": 3.898, "b": 11.739, "c": 7.003}, "sites": [["Ni", "4i", 0, 0.1685, 0], ["Cu", "4k", 0, 0, 0.2379], ["Cu", "8n", 0, 0.3267, 0.2281], ["Au", "2b", 0.5, 0, 0], ["Au", "2c", 0.5, 0, 0.5], ["Au", "4j", 0, 0.1664, 0.5]], "relaxed_in": "r²SCAN", "starting_structure": "a calculated one from the Alexandria database"}, "values": {"sites": {"Au1": {"isomer_shift_mm_per_s": null, "quadrupole_splitting_mm_per_s": 1.07, "Vzz_1e21_V_per_m2": 10.1, "asymmetry": 0.09, "Vzz_axis": "along c"}, "Au2": {"isomer_shift_mm_per_s": null, "quadrupole_splitting_mm_per_s": 1.18, "Vzz_1e21_V_per_m2": 10.9, "asymmetry": 0.35, "Vzz_axis": "along c"}, "Au3": {"isomer_shift_mm_per_s": null, "quadrupole_splitting_mm_per_s": 0.65, "Vzz_1e21_V_per_m2": 6.05, "asymmetry": 0.33, "Vzz_axis": "along c"}}}, "ground_state": {"method": "r²SCAN", "program": "dft", "energy_above_hull_meV_per_atom": 55, "magnetic_order": "none"}, "notes_on_the_results": {"notes": ["The parameters are for atoms at rest. Velocities are for the γ ray of 77.3 keV. The splitting has the sign of eQVzz, for the ground level's tabulated quadrupole moment Q of +547 mb (Stone, IAEA, INDC(NDS)-0833, 2021). A site's number counts its element's sites in the structure's order.", "At Au1 the isomer shift comes out as +2.74 mm/s.", "At Au2 the isomer shift comes out as +1.35 mm/s.", "At Au3 the isomer shift comes out as +1.37 mm/s.", "At Au3, a coarser mesh of k-points changes the quadrupole splitting by 0.04 mm/s.", "By Löwdin's projections in the DFT code, Au1's d orbitals hold 9.73 electrons, and dxy + dx²−y² − (dxz + dyz)/2 − dz² is −0.02, with z along the axis of Vzz; Au2's d orbitals hold 9.75 electrons, and dxy + dx²−y² − (dxz + dyz)/2 − dz² is −0.02, with z along the axis of Vzz; Au3's d orbitals hold 9.74 electrons, and dxy + dx²−y² − (dxz + dyz)/2 − dz² is −0.02, with z along the axis of Vzz. These counts move charge from anions to cations, so they compare only between sites with like neighbours, and to about 0.03 electron. A positive imbalance makes Vzz more positive, but uneven p orbitals, which aren't counted, often outweigh it.", "The isomer shift is against a source in Pt, from the density at the nucleus by a straight line that is fitted to the measured shifts of 12 sites. It misses those by nearly a fifth of their range, so the shift isn't given as a value."]}, "run_times": {"this_property": ["r²SCAN single point with electric field gradients (12 atoms, 1,152 k-points): 65 s on 4 vCPUs (Intel Xeon).", "r²SCAN single point with electric field gradients on a coarser k-mesh as a check (12 atoms, 540 k-points): 27 s on 4 vCPUs (Intel Xeon).", "r²SCAN single point (12 atoms, 540 k-points): 2.0 min on 4 vCPUs (Intel Xeon).", "Together these used 14 vCPU-minutes."]}}